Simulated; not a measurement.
{"formula": "Na3PS4", "space_group": "P-42_1c", "property": "Seebeck coefficient against doping and temperature", "of": {"carriers": "electrons"}, "method": {"name": "Boltzmann equation at a constant relaxation time, on r²SCAN's bands with spin–orbit coupling", "program": "The DFT code and BoltzTraP2 26.3.1", "known_error": "In our only tests with gaps over 1 eV in r²SCAN, on three oxides and TiCoSb, whose gaps reach 2.2 eV, it fell short of all 14 measured coefficients, typically by a third."}, "notes": ["BoltzTraP2 interpolated the bands from 61 k-points that symmetry leaves distinct, and misses further points near the edges by about 2 meV.", "Each mass is that of one parabolic band with as many electrons and the same conductivity or Seebeck coefficient.", "The values without an axis are for grains of all orientations side by side.", "While one sign of carrier conducts, the coefficient depends on how the relaxation time changes with energy, and not on its length. The second set of values has scattering in proportion to the density of states, which in doped crystals missed measurements by more, nearly always falling short, and sometimes had the wrong sign.", "The highest power factor is sought among the dopings of 10¹⁷ to 10²¹ per cm³ that give the coefficient the carriers' own sign, and leave the Fermi level within 0.5 eV of the gap.", "Doping only moves the Fermi level in the static crystal's bands, which is crude at 10²¹ per cm³. Phonon drag and polarons are left out, and whether the crystal can be so doped or so heated isn't calculated.", "The remaining notes are on the crystal's structure and ground state.", "The gap in r²SCAN is typically 20 to 30% too narrow, by our tests."], "structure": {"cell": {"a": 6.925, "c": 7.114}, "sites": [["Na", "2a", 0, 0, 0], ["Na", "4d", 0, 0.5, 0.0844], ["P", "2b", 0, 0, 0.5], ["S", "8e", 0.151, 0.1914, 0.3349]], "relaxed_in": "r²SCAN", "starting_structure": "a measured one from the Crystallography Open Database"}, "values": {"net_doping_per_cm3": [1e+18, 1e+19, 1e+20, 1e+21], "seebeck_coefficient_microvolt_per_K": {"300 K": [-434, -241, -85, -23], "600 K": [-524, -328, -148, -46], "900 K": [-579, -382, -194, -66]}, "seebeck_coefficient_with_scattering_by_density_of_states_microvolt_per_K": {"300 K": [-383, -195, -55, -4], "600 K": [-473, -278, -104, -5], "900 K": [-524, -327, -141, -9]}, "seebeck_coefficient_by_axis_microvolt_per_K": {"a": {"300 K": [-434, -241, -84, -24], "600 K": [-524, -328, -148, -46], "900 K": [-579, -382, -194, -67]}, "c": {"300 K": [-434, -241, -85, -22], "600 K": [-524, -328, -147, -44], "900 K": [-578, -381, -194, -65]}}, "conductivity_over_relaxation_time_1e18_per_ohm_m_s": {"300 K": [0.044, 0.43, 4.2, 31], "600 K": [0.042, 0.42, 4.0, 30], "900 K": [0.04, 0.39, 3.8, 29]}, "conductivity_over_relaxation_time_by_axis_1e18_per_ohm_m_s": {"a": {"300 K": [0.043, 0.43, 4.1, 31], "600 K": [0.041, 0.41, 3.9, 30], "900 K": [0.039, 0.39, 3.7, 29]}, "c": {"300 K": [0.045, 0.45, 4.3, 32], "600 K": [0.043, 0.43, 4.1, 31], "900 K": [0.041, 0.41, 3.9, 29]}}, "fermi_level_above_the_conduction_band_bottom_eV": {"300 K": [-0.06, 0.0, 0.12, 0.48], "600 K": [-0.19, -0.06, 0.1, 0.47], "900 K": [-0.33, -0.15, 0.06, 0.45]}, "conductivity_mass_in_electron_masses": {"300 K": [0.65, 0.65, 0.68, 0.91], "600 K": [0.68, 0.68, 0.7, 0.93], "900 K": [0.71, 0.72, 0.74, 0.98]}, "seebeck_mass_in_electron_masses": {"300 K": [0.63, 0.63, 0.64, 0.77], "600 K": [0.64, 0.64, 0.64, 0.77], "900 K": [0.65, 0.65, 0.66, 0.75]}, "highest_power_factor_over_relaxation_time_1e10_W_per_m_K2_s": {"300 K": 3.2, "600 K": 8.7, "900 K": 16}, "doping_at_that_power_factor_per_cm3": {"300 K": 4e+19, "600 K": 1e+20, "900 K": 2e+20}, "seebeck_coefficient_at_that_power_factor_microvolt_per_K": {"300 K": -133, "600 K": -137, "900 K": -138}, "gap_of_these_bands_eV": 2.66}, "ground_state": {"method": "r²SCAN", "program": "dft", "energy_above_hull_meV_per_atom": 0, "magnetic_order": "none"}, "notes_on_the_results": {"notes": ["The bands have a gap of 2.66 eV, against a gap of 2.68 eV without spin–orbit coupling.", "Within 0.3 eV of their bottom, the conduction bands have minima at Γ (one valley).", "The remaining notes are on the crystal's structure and ground state.", "An estimate puts this formula's other structure higher. It rests on a stored DFT result in the DFT code's r²SCAN+rVV10, shifted by a fit to the scale of the DFT code's r²SCAN. Only the shift depends on a structure that a learned potential relaxed."]}, "run_times": {"this_property": ["r²SCAN+SOC single point with band energies, 3 runs (16 atoms, 36 k-points): from 11 s (bands at 20 k-points) to 48 s (bands at 49 k-points) on 16 vCPUs, summing to 84 s.", "BoltzTraP2, band interpolation and Boltzmann transport (16 atoms, 18 bands, 61 irreducible k-points): 6 s on 4 vCPUs (AMD EPYC).", "BoltzTraP2, band interpolation and search for valleys (16 atoms, 18 bands, 61 irreducible k-points): 3 s on 4 vCPUs (AMD EPYC).", "Together these used 23 vCPU-minutes."]}}